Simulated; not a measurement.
{"formula": "Y3NiIn3Ge2", "space_group": "P-62m", "property": "electric field gradients and quadrupole couplings", "method": {"name": "r²SCAN", "program": "our DFT code", "known_error": "In our tests on 74 crystals, none a known magnet or with a U, 83 quadrupole couplings lay typically 10% from the measured ones, but small ones can be far off, and in four salts with nearly degenerate d orbitals Fe's Mössbauer splittings were mostly 1.6 to 3 times too large."}, "notes": ["The gradients are for atoms at rest. Vzz is the tensor's principal value of largest size. A coupling is the size of eQVzz/h, for the isotope's tabulated quadrupole moment Q (Stone, IAEA, INDC(NDS)-0833, 2021).", "Spin–orbit coupling is left out, which can move the gradients at and beside In. In our tests it moved some heavy elements' by next to nothing, and Bi's in Bi₂Se₃ by over half.", "The gradient at Ni is less sure than the known error says. In our repeats of gradients over 0.3 × 10²¹ V/m² that passed our other checks, our DFT code's and VASP's sizes differed by over a quarter at 17 of 48 sites of Ni and 12 of 44 of Ir, against 4% of all others.", "The gradients are those of the magnetic state, whose order, uneven filling of the orbitals or slight distortion can give a site a gradient or an asymmetry that the structure's symmetry forbids. Where it makes a site's atoms differ, the largest is given. An NQR line leaves out the hyperfine field of that order, which would split it."], "caution": "Some of these results are doubtful; see the notes after them.", "values": {"sites": {"Y": {"Vzz_1e21_V_per_m2": -0.89, "asymmetry": 0.64}, "Ni": {"Vzz_1e21_V_per_m2": 0.8, "asymmetry": 0.25, "isotope": "61Ni", "quadrupole_coupling_size_MHz": 3.13, "highest_NQR_line_MHz": 1.58}, "In": {"Vzz_1e21_V_per_m2": -11.1, "asymmetry": 0.13, "Vzz_axis": "along c", "isotope": "115In", "quadrupole_coupling_size_MHz": 208, "highest_NQR_line_MHz": 34.5}, "Ge": {"Vzz_1e21_V_per_m2": -10.9, "asymmetry": 0.01, "isotope": "73Ge", "quadrupole_coupling_size_MHz": 51.4, "highest_NQR_line_MHz": 8.57}}}, "structure": {"cell": {"a": 7.295, "c": 4.221}, "sites": [["Y", "3f", 0.4018, 0, 0], ["Ni", "1a", 0, 0, 0], ["In", "3g", 0.7621, 0, 0.5], ["Ge", "2d", "1/3", "2/3", 0.5]], "relaxed_in": "r²SCAN", "starting_structure": "a calculated one from the Alexandria database"}, "ground_state": {"method": "r²SCAN", "program": "our DFT code", "energy_above_hull_meV_per_atom": 31, "magnetic_order": "antiferromagnetic", "kind_of_order_is_decided_in_this_method": false}, "notes_on_the_results": {"notes": ["By Löwdin's projections, In's p orbital along the axis of Vzz holds 0.92 electrons, and the two across it 0.69 each on average. These counts move charge from anions to cations, so they compare only between sites with like neighbours, and to about 0.03 electron. In our tests such counts followed large changes of a gradient, but not always those of about 10%.", "At Y, Ni and Ge, a coarser mesh of k-points may change the gradient by up to a quarter, or by 0.04 × 10²¹ V/m² where it is small.", "The remaining notes are on the crystal's structure and ground state.", "The magnetic order is undecided, since the lowest states are too close to rank with confidence. Only some starts reach its moments, and DFT often gives such a metal moments that the real one lacks, so this one's may not be real."]}, "run_times": {"this_property": ["Our DFT code, r²SCAN single point with electric field gradients, 2 runs (18 atoms, spin-polarised): 96 s (240 k-points) and 2.5 min (480 k-points) on 16 vCPUs (AMD EPYC).", "Our DFT code, r²SCAN single point (18 atoms, 288 k-points, spin-polarised): 2.6 min on 16 vCPUs (AMD EPYC).", "Together these used 1.8 vCPU-hours."]}}